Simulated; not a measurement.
{"material": "amorphous Al₀.₅Zr₀.₅O₁.₅N₀.₁₇ on 4H-SiC", "family": "amorphous insulators on GaN and silicon carbide", "design": {"channel": "4H-SiC", "host": "Zr", "guest": "Al", "share": 0.5, "nitrogen": 0.1}, "what": "one periodic stack of amorphous Al₀.₅Zr₀.₅O₁.₅N₀.₁₇ and 4H-SiC(0001), with two interfaces", "formula": "Al20Zr20C120H24N8O70Si120", "method": "Quenched from the melt with the learned potential PET-MAD, and partly relaxed in r²SCAN with the channel's inner planes held. The barriers use this stack's line-up, HSE06 edges for the channel, and dielectric-dependent PBE0 edges for the vibrating glass. The channel is two mirrored halves, whose backs are capped with hydrogen and face each other across a gap.", "check_against_measurements": {"summary": "Barriers for holes were compared with 18 photoemission values from three groups, mostly of simple oxides on GaN. A change of insulator within one group's values was 0.63 eV off, against 1.03 eV for predicting no change, but among the metal oxides alone it was hardly better than predicting no change. Barriers for electrons failed the same check (1.6 eV off, no better than no change), and oxynitrides, the interface's own dipole and the other properties are unchecked.", "properties": {"barrier for holes": {"bar": "missed, with an error in a change of 0.63 eV, where 0.5 was allowed and predicting no change gives 1.03", "least_change_taken_as_resolved": "0.65 eV"}}, "failed": {"barrier for electrons": "an error in a change of 1.63 eV, against a bar of 0.50 and 1.60 for predicting no change"}}, "known_limit": "Against 12 measured cases on GaN and SiC, ten of this method's conduction edges were within about 0.8 eV, as often high as low. MgO's was about 3 eV too low, and that of an oxide of Al and Ti 1.5 eV too high. So a change in the barrier for electrons between insulators was no better than predicting none.", "caveats": ["By our own rule, a cell is partly crystallised if its cations' strongest Bragg peak is over half a perfect crystal's. Glassy ones have 0.15 to 0.4 of it, and some lie between.", "The hybrid's gaps of these glasses can miss those of real films by about 2 eV either way. Silica's is 9.9 eV against a measured 8.9 (Afanas'ev and Stesmans, 2000), and MgO's barriers on GaN are 2.3 eV for holes and 0.1 for electrons, against a measured 1.2 and 2.8 (Supardan and colleagues, 2019)."], "against_photoemission": "This very pair wasn't compared. In the check's Al₂O₃ on 4H-SiC, the insulator's conduction edge over the channel's valence edge is 0.82 eV below one group's measured value, and the barrier for holes is 0.71 eV above one group's measured value. In the check's Al₂Hf₂O₇ on 4H-SiC, the insulator's conduction edge over the channel's valence edge is 0.24 eV below one group's measured value, and the barrier for holes is 1.01 eV above one group's measured value. Nitrogen moves the valence edge, and this design may miss by another amount.", "quench_ps": 13.8, "partly_crystallised": false, "strongest_bragg_peak_of_the_cations": 0.349, "barriers_ev": {"electrons": 0.541, "holes": 1.685}, "r2scan_gap_at_one_k_point_ev": 2.681, "largest_force_left_ev_angstrom": 0.075, "structure_from_learned_potential": {"lattice_angstrom": [[9.228, 5.328, 0.0], [-9.228, 5.328, 0.0], [0.0, 0.0, 44.455]], "sites_fractional": [["Si", 0.9995, 0.5001, 0.6157], ["Si", 0.1647, 0.8322, 0.6172], ["Si", 0.9968, 0.9972, 0.6167], ["Si", 0.1665, 0.3355, 0.6155], ["Si", 0.3324, 0.6701, 0.6164], ["Si", 0.3272, 0.1632, 0.6177], ["Si", 0.4941, 0.5019, 0.6163], ["Si", 0.6672, 0.8378, 0.617], ["Si", 0.508, 0.0068, 0.6189], ["Si", 0.6633, 0.3394, 0.6176], ["Si", 0.8295, 0.6664, 0.616], ["Si", 0.837, 0.1717, 0.615], ["C", 0.1652, 0.6677, 0.6022], ["C", 0.3344, 0.0004, 0.6039], ["C", 0.1635, 0.1656, 0.6032], ["C", 0.3313, 0.5019, 0.6017], ["C", 0.501, 0.8371, 0.6033], ["C", 0.4944, 0.3331, 0.6032], ["C", 0.6633, 0.6677, 0.6026], ["C", 0.8334, 0.0019, 0.602], ["C", 0.6696, 0.1744, 0.6028], ["C", 0.8318, 0.5011, 0.6029], ["C", 0.998, 0.8326, 0.6023], ["C", 0.0021, 0.3363, 0.6012], ["Si", 0.1665, 0.667, 0.5598], ["Si", 0.3338, 0.0, 0.5607], ["Si", 0.1661, 0.1662, 0.56], ["Si", 0.3331, 0.5004, 0.5595], ["Si", 0.5003, 0.8343, 0.5604], ["Si", 0.4988, 0.3328, 0.5602], ["Si", 0.6658, 0.6669, 0.5599], ["Si", 0.8333, 0.0, 0.5597], ["Si", 0.6668, 0.1682, 0.5602], ["Si", 0.8328, 0.4998, 0.5599], ["Si", 0.9997, 0.8331, 0.5599], ["Si", 0.0005, 0.334, 0.5592], ["C", 0.1667, 0.5, 0.5458], ["C", 0.3333, 0.8333, 0.5458], ["C", 0.1667, 1.0, 0.5458], ["C", 0.3333, 0.3333, 0.5458], ["C", 0.5, 0.6667, 0.5458], ["C", 0.5, 0.1667, 0.5458], ["C", 0.6667, 0.5, 0.5458], ["C", 0.8333, 0.8333, 0.5458], ["C", 0.6667, 1.0, 0.5458], ["C", 0.8333, 0.3333, 0.5458], ["C", 0.0, 0.6667, 0.5458], ["C", 0.0, 0.1667, 0.5458], ["Si", 0.1667, 0.5, 0.5032], ["Si", 0.3333, 0.8333, 0.5032], ["Si", 0.1667, 1.0, 0.5032], ["Si", 0.3333, 0.3333, 0.5032], ["Si", 0.5, 0.6667, 0.5032], ["Si", 0.5, 0.1667, 0.5032], ["Si", 0.6667, 0.5, 0.5032], ["Si", 0.8333, 0.8333, 0.5032], ["Si", 0.6667, 1.0, 0.5032], ["Si", 0.8333, 0.3333, 0.5032], ["Si", 0.0, 0.6667, 0.5032], ["Si", 0.0, 0.1667, 0.5032], ["C", 0.1667, 0.6667, 0.489], ["C", 0.3333, 0.0, 0.489], ["C", 0.1667, 0.1667, 0.489], ["C", 0.3333, 0.5, 0.489], ["C", 0.5, 0.8333, 0.489], ["C", 0.5, 0.3333, 0.489], ["C", 0.6667, 0.6667, 0.489], ["C", 0.8333, 0.0, 0.489], ["C", 0.6667, 0.1667, 0.489], ["C", 0.8333, 0.5, 0.489], ["C", 0.0, 0.8333, 0.489], ["C", 0.0, 0.3333, 0.489], ["Si", 0.1667, 0.6667, 0.4465], ["Si", 0.3333, 0.0, 0.4465], ["Si", 0.1667, 0.1667, 0.4465], ["Si", 0.3333, 0.5, 0.4465], ["Si", 0.5, 0.8333, 0.4465], ["Si", 0.5, 0.3333, 0.4465], ["Si", 0.6667, 0.6667, 0.4465], ["Si", 0.8333, 0.0, 0.4465], ["Si", 0.6667, 0.1667, 0.4465], ["Si", 0.8333, 0.5, 0.4465], ["Si", 0.0, 0.8333, 0.4465], ["Si", 0.0, 0.3333, 0.4465], ["C", 1.0, 0.5, 0.4325], ["C", 0.1667, 0.8333, 0.4325], ["C", 0.0, 0.0, 0.4325], ["C", 0.1667, 0.3333, 0.4325], ["C", 0.3333, 0.6667, 0.4325], ["C", 0.3333, 0.1667, 0.4325], ["C", 0.5, 0.5, 0.4325], ["C", 0.6667, 0.8333, 0.4325], ["C", 0.5, 1.0, 0.4325], ["C", 0.6667, 0.3333, 0.4325], ["C", 0.8333, 0.6667, 0.4325], ["C", 0.8333, 0.1667, 0.4325], ["Si", 1.0, 0.5, 0.3899], ["Si", 0.1667, 0.8333, 0.3899], ["Si", 0.0, 0.0, 0.3899], ["Si", 0.1667, 0.3333, 0.3899], ["Si", 0.3333, 0.6667, 0.3899], ["Si", 0.3333, 0.1667, 0.3899], ["Si", 0.5, 0.5, 0.3899], ["Si", 0.6667, 0.8333, 0.3899], ["Si", 0.5, 1.0, 0.3899], ["Si", 0.6667, 0.3333, 0.3899], ["Si", 0.8333, 0.6667, 0.3899], ["Si", 0.8333, 0.1667, 0.3899], ["C", 0.1667, 0.6667, 0.3757], ["C", 0.3333, 0.0, 0.3757], ["C", 0.1667, 0.1667, 0.3757], ["C", 0.3333, 0.5, 0.3757], ["C", 0.5, 0.8333, 0.3757], ["C", 0.5, 0.3333, 0.3757], ["C", 0.6667, 0.6667, 0.3757], ["C", 0.8333, 0.0, 0.3757], ["C", 0.6667, 0.1667, 0.3757], ["C", 0.8333, 0.5, 0.3757], ["C", 0.0, 0.8333, 0.3757], ["C", 0.0, 0.3333, 0.3757], ["H", 0.1667, 0.6667, 0.3516], ["H", 0.3333, 0.0, 0.3516], ["H", 0.1667, 0.1667, 0.3516], ["H", 0.3333, 0.5, 0.3516], ["H", 0.5, 0.8333, 0.3516], ["H", 0.5, 0.3333, 0.3516], ["H", 0.6667, 0.6667, 0.3516], ["H", 0.8333, 0.0, 0.3516], ["H", 0.6667, 0.1667, 0.3516], ["H", 0.8333, 0.5, 0.3516], ["H", 0.0, 0.8333, 0.3516], ["H", 0.0, 0.3333, 0.3516], ["Si", 0.0058, 0.5053, 0.0004], ["Si", 0.173, 0.8442, 0.9989], ["Si", 0.0007, 0.0062, 0.9996], ["Si", 0.1677, 0.3346, 0.0016], ["Si", 0.334, 0.6674, 0.9989], ["Si", 0.3361, 0.1721, 0.0013], ["Si", 0.5015, 0.5009, 0.9964], ["Si", 0.6644, 0.8337, 0.9991], ["Si", 0.5038, 0.0024, 0.0013], ["Si", 0.6714, 0.3379, 0.9987], ["Si", 0.8332, 0.6698, 0.9986], ["Si", 0.8344, 0.1724, 0.0011], ["C", 0.1705, 0.673, 0.013], ["C", 0.3377, 0.0061, 0.0148], ["C", 0.1681, 0.1696, 0.0151], ["C", 0.3358, 0.5015, 0.013], ["C", 0.4986, 0.8323, 0.014], ["C", 0.5046, 0.3389, 0.0131], ["C", 0.6653, 0.667, 0.0129], ["C", 0.8313, 0.002, 0.0135], ["C", 0.6693, 0.1718, 0.0147], ["C", 0.8373, 0.5041, 0.0132], ["C", 0.0009, 0.8373, 0.0127], ["C", 0.003, 0.3373, 0.0149], ["Si", 0.1676, 0.6681, 0.0562], ["Si", 0.334, 0.001, 0.0568], ["Si", 0.1668, 0.167, 0.0571], ["Si", 0.3345, 0.5004, 0.0562], ["Si", 0.4995, 0.8326, 0.0565], ["Si", 0.5013, 0.335, 0.0561], ["Si", 0.6659, 0.6662, 0.0558], ["Si", 0.8325, 0.9998, 0.0563], ["Si", 0.6671, 0.1679, 0.0568], ["Si", 0.8338, 0.5006, 0.0562], ["Si", 0.9999, 0.8339, 0.0558], ["Si", 0.0005, 0.334, 0.0571], ["C", 0.1667, 0.5, 0.0707], ["C", 0.3333, 0.8333, 0.0707], ["C", 0.1667, 1.0, 0.0707], ["C", 0.3333, 0.3333, 0.0707], ["C", 0.5, 0.6667, 0.0707], ["C", 0.5, 0.1667, 0.0707], ["C", 0.6667, 0.5, 0.0707], ["C", 0.8333, 0.8333, 0.0707], ["C", 0.6667, 1.0, 0.0707], ["C", 0.8333, 0.3333, 0.0707], ["C", 0.0, 0.6667, 0.0707], ["C", 0.0, 0.1667, 0.0707], ["Si", 0.1667, 0.5, 0.1133], ["Si", 0.3333, 0.8333, 0.1133], ["Si", 0.1667, 1.0, 0.1133], ["Si", 0.3333, 0.3333, 0.1133], ["Si", 0.5, 0.6667, 0.1133], ["Si", 0.5, 0.1667, 0.1133], ["Si", 0.6667, 0.5, 0.1133], ["Si", 0.8333, 0.8333, 0.1133], ["Si", 0.6667, 1.0, 0.1133], ["Si", 0.8333, 0.3333, 0.1133], ["Si", 0.0, 0.6667, 0.1133], ["Si", 0.0, 0.1667, 0.1133], ["C", 0.1667, 0.6667, 0.1275], ["C", 0.3333, 0.0, 0.1275], ["C", 0.1667, 0.1667, 0.1275], ["C", 0.3333, 0.5, 0.1275], ["C", 0.5, 0.8333, 0.1275], ["C", 0.5, 0.3333, 0.1275], ["C", 0.6667, 0.6667, 0.1275], ["C", 0.8333, 0.0, 0.1275], ["C", 0.6667, 0.1667, 0.1275], ["C", 0.8333, 0.5, 0.1275], ["C", 0.0, 0.8333, 0.1275], ["C", 0.0, 0.3333, 0.1275], ["Si", 0.1667, 0.6667, 0.1699], ["Si", 0.3333, 0.0, 0.1699], ["Si", 0.1667, 0.1667, 0.1699], ["Si", 0.3333, 0.5, 0.1699], ["Si", 0.5, 0.8333, 0.1699], ["Si", 0.5, 0.3333, 0.1699], ["Si", 0.6667, 0.6667, 0.1699], ["Si", 0.8333, 0.0, 0.1699], ["Si", 0.6667, 0.1667, 0.1699], ["Si", 0.8333, 0.5, 0.1699], ["Si", 0.0, 0.8333, 0.1699], ["Si", 0.0, 0.3333, 0.1699], ["C", 1.0, 0.5, 0.184], ["C", 0.1667, 0.8333, 0.184], ["C", 0.0, 0.0, 0.184], ["C", 0.1667, 0.3333, 0.184], ["C", 0.3333, 0.6667, 0.184], ["C", 0.3333, 0.1667, 0.184], ["C", 0.5, 0.5, 0.184], ["C", 0.6667, 0.8333, 0.184], ["C", 0.5, 1.0, 0.184], ["C", 0.6667, 0.3333, 0.184], ["C", 0.8333, 0.6667, 0.184], ["C", 0.8333, 0.1667, 0.184], ["Si", 1.0, 0.5, 0.2266], ["Si", 0.1667, 0.8333, 0.2266], ["Si", 0.0, 0.0, 0.2266], ["Si", 0.1667, 0.3333, 0.2266], ["Si", 0.3333, 0.6667, 0.2266], ["Si", 0.3333, 0.1667, 0.2266], ["Si", 0.5, 0.5, 0.2266], ["Si", 0.6667, 0.8333, 0.2266], ["Si", 0.5, 1.0, 0.2266], ["Si", 0.6667, 0.3333, 0.2266], ["Si", 0.8333, 0.6667, 0.2266], ["Si", 0.8333, 0.1667, 0.2266], ["C", 0.1667, 0.6667, 0.2407], ["C", 0.3333, 0.0, 0.2407], ["C", 0.1667, 0.1667, 0.2407], ["C", 0.3333, 0.5, 0.2407], ["C", 0.5, 0.8333, 0.2407], ["C", 0.5, 0.3333, 0.2407], ["C", 0.6667, 0.6667, 0.2407], ["C", 0.8333, 0.0, 0.2407], ["C", 0.6667, 0.1667, 0.2407], ["C", 0.8333, 0.5, 0.2407], ["C", 0.0, 0.8333, 0.2407], ["C", 0.0, 0.3333, 0.2407], ["H", 0.1667, 0.6667, 0.2648], ["H", 0.3333, 0.0, 0.2648], ["H", 0.1667, 0.1667, 0.2648], ["H", 0.3333, 0.5, 0.2648], ["H", 0.5, 0.8333, 0.2648], ["H", 0.5, 0.3333, 0.2648], ["H", 0.6667, 0.6667, 0.2648], ["H", 0.8333, 0.0, 0.2648], ["H", 0.6667, 0.1667, 0.2648], ["H", 0.8333, 0.5, 0.2648], ["H", 0.0, 0.8333, 0.2648], ["H", 0.0, 0.3333, 0.2648], ["O", 0.1688, 0.3462, 0.6532], ["N", 0.545, 0.0359, 0.6563], ["O", 0.3777, 0.9236, 0.8645], ["Al", 0.7824, 0.5004, 0.7844], ["O", 0.6736, 0.6759, 0.9054], ["Zr", 0.9905, 0.0308, 0.8297], ["O", 0.645, 0.3602, 0.6547], ["O", 0.1825, 0.4485, 0.8163], ["Al", 0.574, 0.1522, 0.9423], ["O", 0.1644, 0.1275, 0.8033], ["O", 0.8801, 0.5352, 0.9171], ["O", 0.9074, 0.0662, 0.9117], ["Al", 0.1688, 0.5222, 0.9363], ["O", 0.8508, 0.1957, 0.9639], ["Al", 0.0067, 0.3373, 0.6738], ["O", 0.0181, 0.4991, 0.9631], ["Al", 0.7687, 0.7743, 0.8723], ["O", 0.5782, 0.3644, 0.89], ["Zr", 0.5684, 0.4321, 0.8469], ["O", 0.5042, 0.3533, 0.7032], ["Zr", 0.8353, 0.7843, 0.7363], ["O", 0.1846, 0.6767, 0.9142], ["O", 0.7656, 0.6251, 0.8531], ["O", 0.3272, 0.6592, 0.6527], ["O", 0.1514, 0.8191, 0.6537], ["O", 0.3269, 0.6477, 0.9612], ["O", 0.3772, 0.4239, 0.8435], ["Al", 0.6218, 0.5007, 0.6779], ["O", 0.0014, 0.8419, 0.8189], ["O", 0.4805, 0.5045, 0.6541], ["O", 0.208, 0.1751, 0.9174], ["O", 0.3163, 0.0133, 0.7065], ["O", 0.8144, 0.6564, 0.9622], ["O", 0.3013, 0.6427, 0.8602], ["Zr", 0.8208, 0.3334, 0.7343], ["Al", 0.0517, 0.0374, 0.8977], ["Al", 0.3117, 0.3358, 0.9399], ["O", 0.9007, 0.2319, 0.7057], ["N", 0.4923, 0.489, 0.9559], ["O", 0.4165, 0.0816, 0.9191], ["Al", 0.048, 0.8484, 0.7813], ["O", 0.5499, 0.9031, 0.7138], ["Zr", 0.3591, 0.9084, 0.7437], ["O", 0.1669, 0.1693, 0.7227], ["O", 0.7346, 0.8778, 0.8457], ["O", 0.8957, 0.6829, 0.7677], ["Al", 0.8615, 0.37, 0.9389], ["Zr", 0.7169, 0.0412, 0.6874], ["O", 0.3301, 0.1815, 0.9643], ["Al", 0.9461, 0.6822, 0.8401], ["Zr", 0.0708, 0.6616, 0.6873], ["Zr", 0.5769, 0.1534, 0.7998], ["O", 0.9972, 0.8176, 0.7022], ["N", 0.7757, 0.3064, 0.7829], ["Al", 0.5392, 0.7909, 0.784], ["Al", 0.9866, 0.1729, 0.9449], ["O", 0.5191, 0.0056, 0.9653], ["N", 0.671, 0.0947, 0.857], ["Al", 0.3179, 0.5156, 0.6735], ["Zr", 0.2358, 0.5358, 0.7395], ["O", 0.2105, 0.8642, 0.7727], ["Al", 0.3592, 0.491, 0.8053], ["Zr", 0.4791, 0.3336, 0.7492], ["O", 0.4934, 0.6742, 0.8143], ["Zr", 0.2011, 0.4272, 0.8646], ["Zr", 0.6824, 0.5122, 0.9308], ["Zr", 0.5362, 0.8596, 0.85], ["N", 0.3239, 0.4008, 0.7673], ["O", 0.8106, 0.6613, 0.6531], ["O", 0.6956, 0.6646, 0.7005], ["O", 0.1916, 0.8726, 0.9632], ["O", 0.6576, 0.7759, 0.7567], ["O", 0.0419, 0.3781, 0.7601], ["O", 0.3115, 0.1502, 0.6553], ["O", 0.9525, 0.9033, 0.8706], ["O", 0.6912, 0.8535, 0.6539], ["Al", 0.5284, 0.7402, 0.7265], ["O", 0.9813, 0.3627, 0.8559], ["O", 0.1616, 0.3296, 0.9629], ["O", 0.0064, 0.0356, 0.9638], ["O", 0.9897, 0.9575, 0.7612], ["O", 0.0935, 0.9009, 0.9144], ["O", 0.9033, 0.5069, 0.7092], ["O", 0.0059, 0.3493, 0.9187], ["O", 0.0633, 0.7105, 0.8699], ["O", 0.6475, 0.1807, 0.7107], ["O", 0.5324, 0.818, 0.8949], ["O", 0.4084, 0.5749, 0.7091], ["Zr", 0.1465, 0.0322, 0.6909], ["O", 0.0682, 0.1775, 0.8649], ["Al", 0.822, 0.8183, 0.6737], ["Zr", 0.1096, 0.1979, 0.7669], ["N", 0.6814, 0.3359, 0.9594], ["O", 0.2965, 0.4786, 0.9132], ["O", 0.1504, 0.4773, 0.6961], ["O", 0.9984, 0.487, 0.6528], ["O", 0.7131, 0.2104, 0.9126], ["Zr", 0.511, 0.6985, 0.9306], ["Al", 0.2421, 0.0248, 0.9383], ["Al", 0.2433, 0.7511, 0.8771], ["O", 0.8352, 0.9406, 0.7041], ["O", 0.921, 0.5433, 0.8147], ["O", 0.5532, 0.9481, 0.8009], ["O", 0.9397, 0.1578, 0.8022], ["N", 0.3922, 0.7264, 0.7574], ["N", 0.4597, 0.1418, 0.7637], ["Al", 0.0349, 0.7106, 0.9112], ["O", 0.5038, 0.219, 0.8377], ["O", 0.9903, 0.9779, 0.654], ["Zr", 0.9645, 0.3642, 0.8079], ["O", 0.6941, 0.4448, 0.7475], ["Zr", 0.4951, 0.1632, 0.6813], ["Zr", 0.8546, 0.186, 0.8827], ["Zr", 0.5244, 0.1376, 0.878], ["O", 0.2078, 0.7198, 0.7204], ["O", 0.6443, 0.8209, 0.9624], ["O", 0.6122, 0.4487, 0.802], ["O", 0.8627, 0.1857, 0.6515]]}, "structure_after_r2scan": {"lattice_angstrom": [[9.228, 5.328, 0.0], [-9.228, 5.328, 0.0], [0.0, 0.0, 44.455]], "sites_fractional": [["Si", 0.9984, 0.4967, 0.6157], ["Si", 0.1634, 0.8291, 0.6173], ["Si", 0.9955, 0.9941, 0.6168], ["Si", 0.1655, 0.3321, 0.6153], ["Si", 0.3313, 0.6666, 0.6167], ["Si", 0.3266, 0.1601, 0.6176], ["Si", 0.4935, 0.4987, 0.6161], ["Si", 0.6661, 0.8343, 0.6168], ["Si", 0.5068, 0.0029, 0.6187], ["Si", 0.6626, 0.3363, 0.6175], ["Si", 0.8291, 0.6638, 0.6158], ["Si", 0.8357, 0.1685, 0.6149], ["C", 0.1644, 0.6649, 0.6024], ["C", 0.3333, 0.9974, 0.604], ["C", 0.1627, 0.1628, 0.6033], ["C", 0.3306, 0.4992, 0.6018], ["C", 0.4996, 0.8334, 0.6033], ["C", 0.4937, 0.3305, 0.6032], ["C", 0.6626, 0.665, 0.6025], ["C", 0.8324, 0.9992, 0.6021], ["C", 0.6686, 0.1716, 0.6028], ["C", 0.8313, 0.4987, 0.6029], ["C", 0.9974, 0.8304, 0.6023], ["C", 0.001, 0.3333, 0.6012], ["Si", 0.1663, 0.6665, 0.56], ["Si", 0.3336, 0.9993, 0.5608], ["Si", 0.1658, 0.1655, 0.5601], ["Si", 0.333, 0.5, 0.5596], ["Si", 0.5, 0.8336, 0.5604], ["Si", 0.4985, 0.3323, 0.5602], ["Si", 0.6656, 0.6664, 0.5599], ["Si", 0.8332, 0.9996, 0.5598], ["Si", 0.6668, 0.1679, 0.5602], ["Si", 0.8328, 0.4994, 0.56], ["Si", 0.9996, 0.8327, 0.5599], ["Si", 0.0003, 0.3336, 0.5593], ["C", 0.1667, 0.5, 0.5458], ["C", 0.3333, 0.8333, 0.5458], ["C", 0.1667, 1.0, 0.5458], ["C", 0.3333, 0.3333, 0.5458], ["C", 0.5, 0.6667, 0.5458], ["C", 0.5, 0.1667, 0.5458], ["C", 0.6667, 0.5, 0.5458], ["C", 0.8333, 0.8333, 0.5458], ["C", 0.6667, 1.0, 0.5458], ["C", 0.8333, 0.3333, 0.5458], ["C", 0.0, 0.6667, 0.5458], ["C", 0.0, 0.1667, 0.5458], ["Si", 0.1667, 0.5, 0.5032], ["Si", 0.3333, 0.8333, 0.5032], ["Si", 0.1667, 1.0, 0.5032], ["Si", 0.3333, 0.3333, 0.5032], ["Si", 0.5, 0.6667, 0.5032], ["Si", 0.5, 0.1667, 0.5032], ["Si", 0.6667, 0.5, 0.5032], ["Si", 0.8333, 0.8333, 0.5032], ["Si", 0.6667, 1.0, 0.5032], ["Si", 0.8333, 0.3333, 0.5032], ["Si", 0.0, 0.6667, 0.5032], ["Si", 0.0, 0.1667, 0.5032], ["C", 0.1667, 0.6667, 0.489], ["C", 0.3333, 0.0, 0.489], ["C", 0.1667, 0.1667, 0.489], ["C", 0.3333, 0.5, 0.489], ["C", 0.5, 0.8333, 0.489], ["C", 0.5, 0.3333, 0.489], ["C", 0.6667, 0.6667, 0.489], ["C", 0.8333, 0.0, 0.489], ["C", 0.6667, 0.1667, 0.489], ["C", 0.8333, 0.5, 0.489], ["C", 0.0, 0.8333, 0.489], ["C", 0.0, 0.3333, 0.489], ["Si", 0.1667, 0.6667, 0.4465], ["Si", 0.3333, 0.0, 0.4465], ["Si", 0.1667, 0.1667, 0.4465], ["Si", 0.3333, 0.5, 0.4465], ["Si", 0.5, 0.8333, 0.4465], ["Si", 0.5, 0.3333, 0.4465], ["Si", 0.6667, 0.6667, 0.4465], ["Si", 0.8333, 0.0, 0.4465], ["Si", 0.6667, 0.1667, 0.4465], ["Si", 0.8333, 0.5, 0.4465], ["Si", 0.0, 0.8333, 0.4465], ["Si", 0.0, 0.3333, 0.4465], ["C", 1.0, 0.5, 0.4325], ["C", 0.1667, 0.8333, 0.4325], ["C", 0.0, 0.0, 0.4325], ["C", 0.1667, 0.3333, 0.4325], ["C", 0.3333, 0.6667, 0.4325], ["C", 0.3333, 0.1667, 0.4325], ["C", 0.5, 0.5, 0.4325], ["C", 0.6667, 0.8333, 0.4325], ["C", 0.5, 1.0, 0.4325], ["C", 0.6667, 0.3333, 0.4325], ["C", 0.8333, 0.6667, 0.4325], ["C", 0.8333, 0.1667, 0.4325], ["Si", 1.0, 0.5, 0.3899], ["Si", 0.1667, 0.8333, 0.3899], ["Si", 0.0, 0.0, 0.3899], ["Si", 0.1667, 0.3333, 0.3899], ["Si", 0.3333, 0.6667, 0.3899], ["Si", 0.3333, 0.1667, 0.3899], ["Si", 0.5, 0.5, 0.3899], ["Si", 0.6667, 0.8333, 0.3899], ["Si", 0.5, 1.0, 0.3899], ["Si", 0.6667, 0.3333, 0.3899], ["Si", 0.8333, 0.6667, 0.3899], ["Si", 0.8333, 0.1667, 0.3899], ["C", 0.1667, 0.6667, 0.3757], ["C", 0.3333, 0.0, 0.3757], ["C", 0.1667, 0.1667, 0.3757], ["C", 0.3333, 0.5, 0.3757], ["C", 0.5, 0.8333, 0.3757], ["C", 0.5, 0.3333, 0.3757], ["C", 0.6667, 0.6667, 0.3757], ["C", 0.8333, 0.0, 0.3757], ["C", 0.6667, 0.1667, 0.3757], ["C", 0.8333, 0.5, 0.3757], ["C", 0.0, 0.8333, 0.3757], ["C", 0.0, 0.3333, 0.3757], ["H", 0.1667, 0.6667, 0.3516], ["H", 0.3333, 0.0, 0.3516], ["H", 0.1667, 0.1667, 0.3516], ["H", 0.3333, 0.5, 0.3516], ["H", 0.5, 0.8333, 0.3516], ["H", 0.5, 0.3333, 0.3516], ["H", 0.6667, 0.6667, 0.3516], ["H", 0.8333, 0.0, 0.3516], ["H", 0.6667, 0.1667, 0.3516], ["H", 0.8333, 0.5, 0.3516], ["H", 0.0, 0.8333, 0.3516], ["H", 0.0, 0.3333, 0.3516], ["Si", 0.0052, 0.5022, 0.0005], ["Si", 0.1723, 0.8414, 0.999], ["Si", 0.0001, 0.0034, 0.9998], ["Si", 0.1671, 0.3319, 0.0018], ["Si", 0.3331, 0.6644, 0.999], ["Si", 0.335, 0.1687, 0.0014], ["Si", 0.5009, 0.4976, 0.9968], ["Si", 0.6637, 0.8307, 0.9992], ["Si", 0.5031, 0.9994, 0.0013], ["Si", 0.6706, 0.3339, 0.9989], ["Si", 0.8328, 0.6666, 0.9988], ["Si", 0.8339, 0.1692, 0.0012], ["C", 0.1698, 0.6705, 0.0129], ["C", 0.3373, 0.0034, 0.0148], ["C", 0.1677, 0.1672, 0.0152], ["C", 0.3353, 0.4992, 0.0132], ["C", 0.4982, 0.8299, 0.014], ["C", 0.5038, 0.3355, 0.0132], ["C", 0.6656, 0.6649, 0.013], ["C", 0.8307, 0.9993, 0.0135], ["C", 0.6688, 0.1686, 0.0148], ["C", 0.8368, 0.5012, 0.0132], ["C", 0.0002, 0.8347, 0.0127], ["C", 0.0024, 0.3346, 0.015], ["Si", 0.1674, 0.6677, 0.0561], ["Si", 0.3339, 0.0006, 0.0568], ["Si", 0.1667, 0.1666, 0.0571], ["Si", 0.3344, 0.4999, 0.0562], ["Si", 0.4992, 0.8321, 0.0565], ["Si", 0.5011, 0.3342, 0.0561], ["Si", 0.6658, 0.6657, 0.0559], ["Si", 0.8322, 0.9993, 0.0563], ["Si", 0.667, 0.1673, 0.0568], ["Si", 0.8338, 0.5, 0.0561], ["Si", 0.9997, 0.8334, 0.0558], ["Si", 0.0004, 0.3335, 0.0571], ["C", 0.1667, 0.5, 0.0707], ["C", 0.3333, 0.8333, 0.0707], ["C", 0.1667, 1.0, 0.0707], ["C", 0.3333, 0.3333, 0.0707], ["C", 0.5, 0.6667, 0.0707], ["C", 0.5, 0.1667, 0.0707], ["C", 0.6667, 0.5, 0.0707], ["C", 0.8333, 0.8333, 0.0707], ["C", 0.6667, 1.0, 0.0707], ["C", 0.8333, 0.3333, 0.0707], ["C", 0.0, 0.6667, 0.0707], ["C", 0.0, 0.1667, 0.0707], ["Si", 0.1667, 0.5, 0.1133], ["Si", 0.3333, 0.8333, 0.1133], ["Si", 0.1667, 1.0, 0.1133], ["Si", 0.3333, 0.3333, 0.1133], ["Si", 0.5, 0.6667, 0.1133], ["Si", 0.5, 0.1667, 0.1133], ["Si", 0.6667, 0.5, 0.1133], ["Si", 0.8333, 0.8333, 0.1133], ["Si", 0.6667, 1.0, 0.1133], ["Si", 0.8333, 0.3333, 0.1133], ["Si", 0.0, 0.6667, 0.1133], ["Si", 0.0, 0.1667, 0.1133], ["C", 0.1667, 0.6667, 0.1275], ["C", 0.3333, 0.0, 0.1275], ["C", 0.1667, 0.1667, 0.1275], ["C", 0.3333, 0.5, 0.1275], ["C", 0.5, 0.8333, 0.1275], ["C", 0.5, 0.3333, 0.1275], ["C", 0.6667, 0.6667, 0.1275], ["C", 0.8333, 0.0, 0.1275], ["C", 0.6667, 0.1667, 0.1275], ["C", 0.8333, 0.5, 0.1275], ["C", 0.0, 0.8333, 0.1275], ["C", 0.0, 0.3333, 0.1275], ["Si", 0.1667, 0.6667, 0.1699], ["Si", 0.3333, 0.0, 0.1699], ["Si", 0.1667, 0.1667, 0.1699], ["Si", 0.3333, 0.5, 0.1699], ["Si", 0.5, 0.8333, 0.1699], ["Si", 0.5, 0.3333, 0.1699], ["Si", 0.6667, 0.6667, 0.1699], ["Si", 0.8333, 0.0, 0.1699], ["Si", 0.6667, 0.1667, 0.1699], ["Si", 0.8333, 0.5, 0.1699], ["Si", 0.0, 0.8333, 0.1699], ["Si", 0.0, 0.3333, 0.1699], ["C", 1.0, 0.5, 0.184], ["C", 0.1667, 0.8333, 0.184], ["C", 0.0, 0.0, 0.184], ["C", 0.1667, 0.3333, 0.184], ["C", 0.3333, 0.6667, 0.184], ["C", 0.3333, 0.1667, 0.184], ["C", 0.5, 0.5, 0.184], ["C", 0.6667, 0.8333, 0.184], ["C", 0.5, 1.0, 0.184], ["C", 0.6667, 0.3333, 0.184], ["C", 0.8333, 0.6667, 0.184], ["C", 0.8333, 0.1667, 0.184], ["Si", 1.0, 0.5, 0.2266], ["Si", 0.1667, 0.8333, 0.2266], ["Si", 0.0, 0.0, 0.2266], ["Si", 0.1667, 0.3333, 0.2266], ["Si", 0.3333, 0.6667, 0.2266], ["Si", 0.3333, 0.1667, 0.2266], ["Si", 0.5, 0.5, 0.2266], ["Si", 0.6667, 0.8333, 0.2266], ["Si", 0.5, 1.0, 0.2266], ["Si", 0.6667, 0.3333, 0.2266], ["Si", 0.8333, 0.6667, 0.2266], ["Si", 0.8333, 0.1667, 0.2266], ["C", 0.1667, 0.6667, 0.2407], ["C", 0.3333, 0.0, 0.2407], ["C", 0.1667, 0.1667, 0.2407], ["C", 0.3333, 0.5, 0.2407], ["C", 0.5, 0.8333, 0.2407], ["C", 0.5, 0.3333, 0.2407], ["C", 0.6667, 0.6667, 0.2407], ["C", 0.8333, 0.0, 0.2407], ["C", 0.6667, 0.1667, 0.2407], ["C", 0.8333, 0.5, 0.2407], ["C", 0.0, 0.8333, 0.2407], ["C", 0.0, 0.3333, 0.2407], ["H", 0.1667, 0.6667, 0.2648], ["H", 0.3333, 0.0, 0.2648], ["H", 0.1667, 0.1667, 0.2648], ["H", 0.3333, 0.5, 0.2648], ["H", 0.5, 0.8333, 0.2648], ["H", 0.5, 0.3333, 0.2648], ["H", 0.6667, 0.6667, 0.2648], ["H", 0.8333, 0.0, 0.2648], ["H", 0.6667, 0.1667, 0.2648], ["H", 0.8333, 0.5, 0.2648], ["H", 0.0, 0.8333, 0.2648], ["H", 0.0, 0.3333, 0.2648], ["O", 0.1674, 0.3412, 0.653], ["N", 0.5437, 0.029, 0.6562], ["O", 0.3777, 0.9117, 0.8646], ["Al", 0.7806, 0.4878, 0.7845], ["O", 0.6706, 0.6636, 0.9054], ["Zr", 0.9843, 0.0155, 0.8298], ["O", 0.6433, 0.3535, 0.6548], ["O", 0.1814, 0.4327, 0.8168], ["Al", 0.5737, 0.1468, 0.9421], ["O", 0.1582, 0.1099, 0.8031], ["O", 0.8797, 0.5275, 0.9172], ["O", 0.9059, 0.0577, 0.9121], ["Al", 0.1687, 0.5137, 0.9367], ["O", 0.8506, 0.1912, 0.964], ["Al", 0.005, 0.3293, 0.6737], ["O", 0.0177, 0.493, 0.9631], ["Al", 0.7648, 0.76, 0.8723], ["O", 0.5775, 0.3523, 0.8894], ["Zr", 0.5679, 0.4191, 0.8467], ["O", 0.5022, 0.3433, 0.7036], ["Zr", 0.8318, 0.7682, 0.7363], ["O", 0.1835, 0.6662, 0.9142], ["O", 0.7641, 0.6117, 0.8532], ["O", 0.3251, 0.6536, 0.653], ["O", 0.1499, 0.8154, 0.654], ["O", 0.3264, 0.642, 0.9614], ["O", 0.376, 0.4093, 0.8437], ["Al", 0.6159, 0.4894, 0.678], ["O", 0.9973, 0.8283, 0.8191], ["O", 0.4786, 0.4982, 0.6541], ["O", 0.2051, 0.1674, 0.9176], ["O", 0.3142, 0.0018, 0.706], ["O", 0.8139, 0.6502, 0.9623], ["O", 0.2996, 0.6301, 0.8599], ["Zr", 0.8195, 0.3222, 0.734], ["Al", 0.0492, 0.0278, 0.8977], ["Al", 0.3111, 0.3283, 0.9403], ["O", 0.9007, 0.222, 0.7057], ["N", 0.4923, 0.4838, 0.9563], ["O", 0.4161, 0.076, 0.919], ["Al", 0.0465, 0.8385, 0.7815], ["O", 0.5475, 0.894, 0.7136], ["Zr", 0.3553, 0.8958, 0.7433], ["O", 0.1641, 0.1547, 0.7229], ["O", 0.7306, 0.8604, 0.845], ["O", 0.8944, 0.6709, 0.7684], ["Al", 0.8614, 0.362, 0.9393], ["Zr", 0.7146, 0.0318, 0.687], ["O", 0.3289, 0.1772, 0.9642], ["Al", 0.9442, 0.669, 0.8402], ["Zr", 0.0693, 0.6536, 0.6869], ["Zr", 0.5773, 0.139, 0.7996], ["O", 0.9945, 0.808, 0.702], ["N", 0.7751, 0.2948, 0.7828], ["Al", 0.5363, 0.7764, 0.7838], ["Al", 0.9864, 0.1682, 0.9448], ["O", 0.5188, 0.0021, 0.9653], ["N", 0.6722, 0.0831, 0.8569], ["Al", 0.3162, 0.5087, 0.6733], ["Zr", 0.2338, 0.5253, 0.7392], ["O", 0.2086, 0.8528, 0.7729], ["Al", 0.3573, 0.475, 0.8054], ["Zr", 0.4803, 0.3232, 0.7499], ["O", 0.4883, 0.6592, 0.814], ["Zr", 0.2015, 0.4153, 0.8646], ["Zr", 0.6827, 0.5055, 0.9316], ["Zr", 0.5346, 0.8458, 0.8497], ["N", 0.3217, 0.3845, 0.7675], ["O", 0.8112, 0.6576, 0.6528], ["O", 0.6925, 0.6531, 0.7003], ["O", 0.1911, 0.8691, 0.9633], ["O", 0.6543, 0.7622, 0.7563], ["O", 0.0426, 0.3676, 0.7605], ["O", 0.3123, 0.145, 0.6553], ["O", 0.9475, 0.8913, 0.8712], ["O", 0.6889, 0.8471, 0.6538], ["Al", 0.5274, 0.7311, 0.726], ["O", 0.9816, 0.3521, 0.8561], ["O", 0.1619, 0.3262, 0.963], ["O", 0.0059, 0.032, 0.9639], ["O", 0.9845, 0.9429, 0.7611], ["O", 0.0952, 0.8935, 0.914], ["O", 0.9042, 0.4974, 0.7093], ["O", 0.0052, 0.3395, 0.9191], ["O", 0.0633, 0.7004, 0.8698], ["O", 0.6471, 0.1713, 0.7101], ["O", 0.5319, 0.8035, 0.8943], ["O", 0.4071, 0.5655, 0.7088], ["Zr", 0.1449, 0.0212, 0.6904], ["O", 0.0661, 0.1643, 0.8649], ["Al", 0.8184, 0.8099, 0.6737], ["Zr", 0.1077, 0.1848, 0.7668], ["N", 0.6814, 0.3298, 0.9594], ["O", 0.2962, 0.4707, 0.9136], ["O", 0.1492, 0.4677, 0.6961], ["O", 0.9967, 0.4806, 0.6529], ["O", 0.7127, 0.2014, 0.9126], ["Zr", 0.5098, 0.6891, 0.9311], ["Al", 0.2418, 0.0195, 0.9382], ["Al", 0.2427, 0.7389, 0.877], ["O", 0.8279, 0.9275, 0.7044], ["O", 0.9173, 0.5284, 0.8151], ["O", 0.5539, 0.9348, 0.8008], ["O", 0.935, 0.1437, 0.8027], ["N", 0.39, 0.7151, 0.7571], ["N", 0.4621, 0.1294, 0.7634], ["Al", 0.0353, 0.7023, 0.9111], ["O", 0.506, 0.2067, 0.8374], ["O", 0.9874, 0.9726, 0.6542], ["Zr", 0.9636, 0.3511, 0.8081], ["O", 0.6956, 0.435, 0.7473], ["Zr", 0.4935, 0.1549, 0.6812], ["Zr", 0.8545, 0.1761, 0.8829], ["Zr", 0.5242, 0.1258, 0.8779], ["O", 0.2027, 0.7067, 0.7206], ["O", 0.6427, 0.8143, 0.9624], ["O", 0.6073, 0.434, 0.8012], ["O", 0.8611, 0.1804, 0.6516]]}, "definitions": "The barrier for holes is the channel's valence edge less the insulator's, and that for electrons is the insulator's conduction edge less the channel's. By our own rule, the glass's valence edge passes over one filled level for every 20 anions, which in oxides usually puts it 0.2 to 0.7 eV under the highest, and with nitrogen can put it further. Its conduction edge passes over up to as many empty levels that are spread over fewer than ten atoms.", "run_times": ["r²SCAN and HSE06 on the channel's crystal (8 atoms): 8 s on 16 vCPUs (Intel Xeon).", "melt, quench and vibrations of the glass with PET-MAD, 6 runs (112 atoms): 887 to 1,583 s each on 4 vCPUs (AMD EPYC, Intel Xeon).", "r²SCAN relaxation of the glass in the DFT code, 6 runs (112 atoms): 114 to 957 s each on 16 vCPUs (AMD EPYC).", "levels of the glass in the DFT code, once with HSE06 and twice with dielectric-dependent PBE0, 6 runs (112 atoms): 192 to 459 s each on 16 vCPUs (AMD EPYC, Intel Xeon).", "melt and quench of the insulator on the channel with PET-MAD, 10 runs (286 atoms): 1,195 to 3,772 s each on 16 vCPUs (AMD EPYC).", "r²SCAN relaxation of the stack in the DFT code, 10 runs (382 atoms): 178 to 679 s each on 16 vCPUs (AMD EPYC, Intel Xeon)."]}